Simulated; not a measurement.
{"formula": "TaMnPt6", "space_group": "P4/mmm", "property": "magnetic moments under pressure", "method": {"name": "r²SCAN, from cells of slightly less and more volume with the shape and atoms relaxed, at 0 K", "program": "dft", "known_error": "In our tests of r²SCAN on three strongly magnetic metals, the net moment's fall with pressure was within 12% of the measured one in two of them, but three times too small in YFe₂, and in 29 crystals whose d ln m/d ln V was 1 or more, another meta-GGA found no magnetic order in half, and typically differed by a factor of two in the rest."}, "notes": ["The values leave out spin–orbit coupling.", "The remaining notes are on the crystal's structure and ground state.", "r²SCAN can give a metal moments that are too large, or that the real one lacks, and can choose the wrong order."], "structure": {"cell": {"a": 5.579, "c": 3.936}, "sites": [["Ta", "1a", 0, 0, 0], ["Mn", "1c", 0.5, 0.5, 0], ["Pt", "2f", 0, 0.5, 0], ["Pt", "4k", 0.2467, 0.2467, 0.5]], "relaxed_in": "r²SCAN", "starting_structure": "a guess, made by putting other elements into another crystal's structure, and relaxing or resizing it with learned potentials"}, "values": {"log_moment_slope_with_log_volume": 0.27, "hydrostatic_bulk_modulus_GPa": 252}, "ground_state": {"method": "r²SCAN", "program": "dft", "energy_above_hull_meV_per_atom": 0, "magnetic_order": "antiferromagnetic"}, "notes_on_the_results": {"notes": ["With 2% less and more volume (steps of 0.02 in ln V), and the shape and atoms relaxed, in the same magnetic order, the pressure changes by +5.31 and −4.78 GPa, which is a bulk modulus of 252 GPa. Each 1% of volume changes a by 0.35% and c by 0.30%.", "The integral of the spin density's size, which is 0.61 μB per atom, changes by −0.56% when squeezed and by +0.54% when stretched, so d ln m/d ln V is 0.27."]}, "run_times": {"this_property": ["r²SCAN relaxation in a fixed cell, 7 runs (16 atoms, 350 k-points, spin-polarised): from 23 s (2 steps) to 66 s (3 steps) on 16 vCPUs, summing to 4.5 min."]}}